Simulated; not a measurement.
{"formula": "CuPdS6", "space_group": "P-1", "property": "one free layer's structure and bands, and the energy to peel it off the crystal", "method": {"name": "r²SCAN+rVV10", "program": "dft", "known_error": "In our tests its exfoliation energies lay within the wide scatter of measurements for three crystals and 35% under the one measurement for a fourth, and of gapless layers only graphene has been compared, whose work function it put 0.3 eV too low."}, "notes": ["Energies are for each Å² that the layer has in the crystal.", "The layer's values leave out spin–orbit coupling.", "The shortest contact between the crystal's layers is S–S.", "The layer was relaxed with about 14 Å of vacuum between its images, keeping its symmetry, and wasn't tested for distortions or unstable vibrations. Its cell is converged to about 0.3% by its stress, with any steps made between relaxations in fixed cells.", "The space group and the ground state are the bulk crystal's, as are the sizes of the errors in the later notes, though their warnings about the method hold for the layer too."], "caution": "Some of these results are doubtful; see the notes after them.", "structure": {"free_layer": {"layer_group_in_its_standard_setting": "p-1", "cell": {"a": 4.889, "b": 5.593, "gamma": 98.19}, "columns": ["element", "x", "y", "height_Å"], "atoms": [["Cu", 0.0, 0.0, 0.0], ["Pd", 0.5, 0.5, 0.0], ["S", 0.8277, 0.5161, -1.836], ["S", 0.1266, 0.3163, -1.495], ["S", 0.3943, 0.8844, -0.691], ["S", 0.6057, 0.1156, 0.691], ["S", 0.8734, 0.6837, 1.495], ["S", 0.1723, 0.4839, 1.836]], "relaxed_in": "r²SCAN+rVV10"}, "bulk_crystal": {"cell": {"a": 5.402, "b": 5.404, "c": 6.103, "alpha": 108.88, "beta": 108.96, "gamma": 94.55}, "sites": [["Cu", "1a", 0, 0, 0], ["Pd", "1e", 0.5, 0.5, 0], ["S", "2i", 0.0602, 0.5622, 0.8799], ["S", "2i", 0.3235, 0.0669, 0.6952], ["S", "2i", 0.4244, 0.1771, 0.3001]], "relaxed_in": "r²SCAN+rVV10", "starting_structure": "a calculated one from the Alexandria database"}}, "values": {"exfoliation_energy_meV_per_Å2": null, "exfoliation_energy_without_relaxing_the_layer_meV_per_Å2": 33.0, "layer_band_gap_eV": null, "layer_spacing_in_the_crystal_Å": 5.36, "shortest_contact_between_layers_Å": 2.86}, "ground_state": {"method": "r²SCAN+rVV10", "program": "dft", "energy_above_hull_meV_per_atom": 83, "magnetic_order": "antiferromagnetic", "kind_of_order_is_decided_in_this_method": false}, "notes_on_the_results": {"notes": ["As the free layer relaxes it breaks or forms bonds (Pd–S goes from 3.00 to 2.47 Å), so it's no longer the crystal's layer. So the relaxed layer's figures are unreliable, and none is given as a value. Its structure is given as its runs left it.", "The crystal's moments died in the free layer, and its values are without them. A run can lose moments even where they would lower its energy, so the layer may still be magnetic.", "The remaining notes are on the crystal's structure and ground state.", "The magnetic order is undecided, since the lowest states are too close to rank with confidence. Only some starts reach its moments, and DFT often gives such a metal moments that the real one lacks, so this one's may not be real."]}, "run_times": {"this_property": ["r²SCAN+rVV10 single point, 15 runs: from 10 s (8 atoms, 120 k-points, cell with vacuum) to 3.1 min (16 atoms, 650 k-points, spin-polarised) on 16 vCPUs, summing to 22 min.", "r²SCAN+rVV10 relaxation in a fixed cell, 12 runs (16 atoms, 50 k-points, cell with vacuum): from 15 s (4 steps) to 75 s (spin-polarised, 5 steps) on 16 vCPUs, summing to 8.4 min.", "r²SCAN+rVV10 single point with band energies (8 atoms, 120 k-points, bands at 246 k-points, cell with vacuum): 13 s on 16 vCPUs (AMD EPYC).", "Together these used 8.2 vCPU-hours."]}}